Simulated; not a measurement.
{"formula": "K3AcU2O9", "space_group": "P-3m1", "property": "spin–orbit splittings at the band edges", "method": {"name": "r²SCAN with spin–orbit coupling", "program": "dft", "known_error": "In our tests on 11 semiconductors with no atom heavier than tellurium, r²SCAN's split-off energies were typically 5% under the measured ones (in Carrier and Wei, arXiv:cond-mat/0403409), while its gaps are usually too narrow, and its spin splittings have had only one test against measurement (Sakano et al., arXiv:1205.3005)."}, "notes": ["The bands, and so the gap, were made self-consistent with spin–orbit coupling, with no atom moved.", "The crystal has an inversion, which with time reversal keeps every level twofold, so no band's spins are split.", "The remaining notes are on the crystal's structure and ground state.", "Where empty 5f levels set the gap, that in r²SCAN can be far narrower than a hybrid functional's, and we haven't tested it against measurement.", "With spin–orbit coupling a gap in r²SCAN is usually too narrow, so it needn't be nearer the real one than the gap without."], "structure": {"cell": {"a": 6.226, "c": 7.733}, "sites": [["K", "1a", 0, 0, 0], ["K", "2d", "1/3", "2/3", 0.3231], ["Ac", "1b", 0, 0, 0.5], ["U", "2d", "1/3", "2/3", 0.8431], ["O", "3e", 0.5, 0, 0], ["O", "6i", 0.1802, 0.8198, 0.6932]], "relaxed_in": "r²SCAN", "starting_structure": "a calculated one from the Alexandria database"}, "values": {"r²SCAN_gap_without_the_coupling_eV": 2.11, "r²SCAN_gap_with_the_coupling_eV": 1.5, "valence_top_at": "Γ", "conduction_bottom_at": "A", "valence_spin_splitting_meV": 0, "valence_spin_splitting_coefficient_α_eV_Å": 0, "conduction_spin_splitting_meV": 0, "conduction_spin_splitting_coefficient_α_eV_Å": 0}, "ground_state": {"method": "r²SCAN", "program": "dft", "energy_above_hull_meV_per_atom": 36, "magnetic_order": "none"}, "notes_on_the_results": {"notes": ["Without the coupling, the valence edge at Γ has three levels within 8.3 meV. With it, the second pair of levels there lies 11 meV lower than the first, and the third 1.06 eV lower. The closest fit to one threefold level has a split-off energy of 1.06 eV. That doesn't count as a value, since without the coupling another level lies 587 meV lower, and the coupling here may be strong enough to mingle the two.", "Without the coupling, the conduction edge isn't a threefold level that lies clear of the other bands, so it gets no split-off energy."]}, "run_times": {"this_property": ["r²SCAN+SOC single point with band energies (15 atoms, 36 k-points, with a search for the band edges over many further k-points): 2.6 min on 16 vCPUs (Intel Xeon)."]}}